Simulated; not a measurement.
{"formula": "TiFe2Ni9", "space_group": "P4/mmm", "property": "Bader charges", "method": {"name": "r²SCAN, with Bader's analysis of the density", "program": "our DFT code", "known_error": "In our tests on over 100 crystals, our DFT code's and VASP's mean charges of an element differed by 0.01 e in the median, and by about 0.3 e at most, in perchlorates, where our DFT code's match a calculation with all the electrons."}, "notes": ["Sites are numbered by element in the order of the structure's list, and are given only where an element's atoms differ by 0.05 e or more.", "A Bader charge is not an oxidation state: in a salt it's usually smaller, and in an alloy it also counts how the atoms share the space.", "Our own script averages the atoms' charges, and gives any maximum of the density on a bond between two like atoms of a non-metal or metalloid to those atoms.", "Electrons between the atoms, as in an electride, count as an atom's unless the density has a maximum there.", "The remaining notes are on the crystal's structure and ground state.", "r²SCAN puts the magnetic metals Cr, Fe and Co too low in energy beside many of their compounds, so one that has been made can seem unstable, most of all where that element is among its competing phases.", "r²SCAN can give a metal moments that are too large, or that the real one lacks, and can choose the wrong order."], "caution": "The crystal's structure or ground state is in some doubt; see the notes after the results.", "values": {"mean_charges_e": {"Ti": 1.45, "Fe": 0.54, "Ni": -0.28}, "charges_of_unlike_sites_e": {"Ni1": -0.5, "Ni2": -0.18, "Ni3": -0.17, "Ni4": -0.33}, "mean_basin_volumes_Å3": {"Ti": 8.8, "Fe": 10.1, "Ni": 11.5}}, "structure": {"cell": {"a": 3.535, "c": 10.611}, "sites": [["Ti", "1a", 0, 0, 0], ["Fe", "2g", 0, 0, 0.3365], ["Ni", "1c", 0.5, 0.5, 0], ["Ni", "2e", 0, 0.5, 0.5], ["Ni", "2h", 0.5, 0.5, 0.3348], ["Ni", "4i", 0, 0.5, 0.1711]], "relaxed_in": "r²SCAN", "starting_structure": "a calculated one from the Alexandria database"}, "ground_state": {"method": "r²SCAN", "program": "our DFT code", "energy_above_hull_meV_per_atom": 22, "magnetic_order": "ferromagnetic", "kind_of_order_is_decided_in_this_method": false}, "notes_on_the_results": {"notes": ["The remaining notes are on the crystal's structure and ground state.", "The magnetic order is undecided, since the lowest states are too close to rank with confidence."]}, "run_times": {"this_property": ["Our DFT code, r²SCAN single point with Bader charges (12 atoms, 784 k-points, spin-polarised): 40 s on 16 vCPUs (AMD EPYC)."]}}